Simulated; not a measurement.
{"formula": "BaZrSe3", "space_group": "Pm-3m", "property": "effective masses", "method": {"name": "r²SCAN+rVV10 without spin–orbit coupling or phonons, as the bare bands' conductivity masses, averaged over each edge's carriers at 300 K", "program": "The DFT code and BoltzTraP2 26.3.1", "known_error": "In our tests against HSE06 with spin–orbit coupling, r²SCAN's mean masses were 8% off for the electrons of 12 semiconductors and 13% off for the holes of nine, which were mostly too light."}, "notes": ["The distance to the next band is the least at one k-point, among the states within 0.1 eV of the edge.", "Spin–orbit coupling splits a degenerate valence top, and in our tests on nine cubic crystals made the holes' density-of-states mass 1.8 times lighter."], "caution": "The crystal's structure or ground state is in some doubt; see the notes after the results.", "structure": {"cell": {"a": 5.238}, "sites": [["Ba", "1a", 0, 0, 0], ["Zr", "1b", 0.5, 0.5, 0.5], ["Se", "3c", 0, 0.5, 0.5]], "relaxed_in": "r²SCAN+rVV10", "starting_structure": "a calculated one from the Alexandria database"}, "values": {"electron_mass_mₑ": 0.24, "electron_density_of_states_mass_mₑ": 0.97, "effective_density_of_conduction_states_at_300_K_per_cm3": 2.4e+19, "conduction_bottom_at": "Γ", "distance_to_the_next_conduction_band_eV": 0.0, "hole_mass_mₑ": 0.78, "hole_density_of_states_mass_mₑ": 2.2, "effective_density_of_valence_states_at_300_K_per_cm3": 8e+19, "valence_top_at": "R", "distance_to_the_next_valence_band_eV": 0.0}, "ground_state": {"method": "r²SCAN+rVV10", "program": "dft", "energy_above_hull_meV_per_atom": 93, "magnetic_order": "none"}, "notes_on_the_results": {"notes": ["Three bands meet at the conduction bottom, to within 5 meV.", "Three bands meet at the valence top, to within 5 meV.", "The remaining notes are on the crystal's structure and ground state.", "The crystal lies 93 meV per atom above another structure of this formula, one from the Materials Project in space group Pnma.", "In r²SCAN+rVV10, a gap as narrow as this crystal's is often half the real one, or less."]}, "run_times": {"this_property": ["r²SCAN+rVV10 single point with band energies, 2 runs (5 atoms, 256 k-points): 10 s (bands at 28 k-points) and 12 s (bands at 148 k-points) on 4 vCPUs (Intel Xeon).", "r²SCAN+rVV10 single point with band energies, 4 runs (5 atoms, 256 k-points): from 4 s (bands at 244 k-points) to 10 s (bands at 320 k-points) on 16 vCPUs, summing to 26 s.", "BoltzTraP2, band interpolation and Boltzmann transport (5 atoms, 6 bands, 625 irreducible k-points): 18 s on 4 vCPUs (AMD EPYC).", "Together these used 9.6 vCPU-minutes."]}}